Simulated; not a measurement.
{"formula": "Ta3V2Ru", "space_group": "P4/mmm", "property": "relaxed structure and formation energy", "method": {"name": "r²SCAN", "program": "dft", "known_error": "On alloys and other crystals with few anions or none in our tests, it missed measured formation enthalpies by 0.05 eV per atom and volumes by 1.5% on average. Its competing phases and elements may have used any of our builds. Put on one zero, their energies agreed within 0.13 meV per atom in nine of ten, but about one magnetic run in fifty ended in another state."}, "notes": ["A learned potential took the relaxation's first steps, and DFT finished it. No distortion of lower symmetry was looked for, except any that an order of spins or orbitals brings, so the crystal may be unstable against one.", "The values with spin–orbit coupling rest on a further run, with no atom moved. All the others leave it out.", "The hull is built from a list of measured and predicted phases of these elements, in the same method. Most of those were relaxed by a learned potential and then loosely by DFT, which in a few left the potential's cell as it was.", "In our tests the cohesive energies of 22 transition metals missed by 0.4 eV per atom on average, and a compound carries its elements' errors in proportion.", "The states at the Fermi level are averaged over about 0.1 eV.", "A label such as Ta1 counts that element's sites, in the structure's order.", "The formation energy is relative to bcc Ta, bcc V and hcp Ru.", "Our list of phases has no other structure of this formula, so none was compared."], "structure": {"cell": {"a": 3.135, "c": 9.528}, "sites": [["Ta", "1a", 0, 0, 0], ["Ta", "2g", 0, 0, 0.3311], ["V", "2h", 0.5, 0.5, 0.1664], ["Ru", "1d", 0.5, 0.5, 0.5]], "relaxed_in": "r²SCAN", "before_relaxation": {"source": "a calculated one from the Alexandria database", "space_group": "P4/mmm", "cell": {"a": 3.153, "c": 9.577}, "sites": [["Ta", "1a", 0, 0, 0], ["Ta", "2g", 0, 0, 0.331], ["V", "2h", 0.5, 0.5, 0.1662], ["Ru", "1d", 0.5, 0.5, 0.5]]}}, "values": {"formation_energy_eV_per_atom": -0.231, "energy_above_hull_meV_per_atom": 56, "cohesive_energy_eV_per_atom": 6.82, "band_gap_eV": 0.0, "states_at_fermi_level_per_eV_per_atom": 0.87, "unenhanced_sommerfeld_coefficient_mJ_per_K2_per_mol_of_atoms": 2.06, "density_g_per_cm3": 13.23, "volume_Å3_per_atom": 15.6, "magnetic_order": "none", "list_of_orders": [{"order": "parallel spins", "energy_meV_per_magnetic_atom": -0.8}, {"order": "no moments", "energy_meV_per_magnetic_atom": 0}], "formation_energy_with_spin_orbit_eV_per_atom": -0.238, "band_gap_with_spin_orbit_eV": 0.0, "states_at_fermi_level_with_spin_orbit_per_eV_per_atom": 0.89, "dimensions_of_bonding": 3, "is_polar": false, "nearest_neighbours_Å": {"Ta–V": 2.72, "Ta–Ru": 2.74}, "neighbours": {"Ta1": "8 V at 2.73 Å and 6 Ta (4 at 3.13 and 2 at 3.16 Å)", "Ta2": "4 V at 2.72 Å, 4 Ru at 2.74 Å and 6 Ta (4 at 3.13, 1 at 3.16 and 1 at 3.22 Å)", "V": "8 Ta (4 at 2.72 and 4 at 2.73 Å), 5 V (4 at 3.13 and 1 at 3.17 Å) and 1 Ru at 3.18 Å", "Ru": "8 Ta at 2.74 Å, 4 Ru at 3.13 Å and 2 V at 3.18 Å"}, "lowest_mixture_of_other_formulas": [{"formula": "Ta2V3Ru", "space_group": "R-3m", "share_of_atoms": 0.667, "formation_energy_eV_per_atom": -0.316, "structure_is_from": "Alexandria"}, {"formula": "Ta5Ru", "space_group": "C2/m", "share_of_atoms": 0.333, "formation_energy_eV_per_atom": -0.229, "structure_is_from": "Alexandria"}], "energy_above_that_mixture_meV_per_atom": 56}, "notes_on_the_results": {"notes": ["This is the lowest state found from ten collinear starts. The list's distances and energies, per V, are from rougher runs with fewer k-points, on the structure relaxed from parallel spins. With the two compared states relaxed and with the full k-points, the lowest of them loses its moments."]}, "run_times": {"relaxation_and_ground_state": ["The learned potential PET-OMat, first guess at the structure, which DFT may not use (6 atoms): 11 s on 4 vCPUs (AMD EPYC).", "r²SCAN single point, 24 runs: from 6 s (6 atoms, 484 k-points, light settings) to 39 s (6 atoms, 486 k-points, spin-polarised, light settings) on 4 vCPUs (AMD EPYC), summing to 6.2 min.", "r²SCAN single point (12 atoms, 256 k-points, spin-polarised, light settings): 16 s on 16 vCPUs (AMD EPYC).", "r²SCAN relaxation (6 atoms, 392 k-points, 5 steps): 14 s on 4 vCPUs (AMD EPYC).", "r²SCAN single point with band energies (6 atoms, 486 k-points, bands at 234 k-points): 17 s on 4 vCPUs (AMD EPYC).", "r²SCAN single point with density of states (6 atoms, 243 k-points, 1,944-point k-mesh for the density of states): 11 s on 4 vCPUs (AMD EPYC).", "r²SCAN+SOC single point with density of states (6 atoms, 243 k-points, 1,944-point k-mesh for the density of states): 14 s on 16 vCPUs (AMD EPYC).", "Together these used 36 vCPU-minutes."]}}